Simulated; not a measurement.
{"formula": "Sr2ZnP2", "space_group": "Ibam", "property": "point defect", "of": {"defect": "Cr on Zn's site"}, "method": {"name": "r²SCAN+rVV10 supercell at one k-point, searched from several starting structures in PBEsol, corrected for its size, and set against HSE06's band edges", "program": "VASP 6.6.1, with our DFT code for the band edges and the permittivity, and pydefect 0.10.1 for the correction", "known_error": "Twenty-nine levels of Ti to Cu, nearly all in tetrahedral semiconductors, were 0.2 eV from measured ones on average, but both in gaps of over 3.5 eV were 0.8 too high; formation energies were 0.5 eV off for Schottky and Frenkel pairs, nearly all in halides, and a like calculation of neutral oxygen vacancies was 0.8 eV off."}, "notes": ["Charges from +4 to −2 were calculated, in a supercell of 50 atoms whose images lie 11.6 Å apart. There, at one mean-value k-point, away from Γ, VASP relaxed 31 defect structures with PBEsol, and then, with r²SCAN+rVV10, the best at each charge that the defect held. A relaxation stops, often at its first step in the second functional, once it is predicted to gain under 4 meV more in the first or 8 meV in the second, and that gain is counted. One that runs out of steps may have up to 50 meV left. The size correction (after Kumagai and Oba) uses a static permittivity of 14 to 21 by axis.", "Only the nearest neighbours are listed, so longer bonds may be left out."], "caution": "Some of these results are doubtful; see the notes after them.", "values": {"host_band_gap_eV": 1.4, "stable_charges": [2, 1, 0, -1], "further_charges_may_be_stable": true, "transition_levels": [{"charges": "+2/+1", "above_valence_band_eV": 0.37, "below_conduction_band_eV": 1.03}, {"charges": "+1/0", "above_valence_band_eV": 0.65, "below_conduction_band_eV": 0.75}, {"charges": "0/-1", "above_valence_band_eV": 1.02, "below_conduction_band_eV": 0.38}], "formation_energy_with_fermi_level_at_valence_band_top_eV": {"+2": -0.57, "+1": -0.2, "0": 0.45, "-1": 1.47}, "formation_energy_with_fermi_level_in_mid_gap_eV": 0.45, "growth_for_these_energies": {"favours_the_defect": "most", "chemical_potentials_from_elements_at_0_K_eV": {"Cr": 0.0, "Zn": -0.43}, "in_equilibrium_with": ["elemental Cr", "solid Sr₅P₄ (structure by analogy)", "solid Cr₂P from the Materials Project"]}, "unpaired_electrons": {"+2": 2, "+1": 3, "0": 4, "-1": 5}, "capture_of_a_carrier": {"charge_before": 1, "captures": "electron", "zero_phonon_line_eV": 0.75, "relaxation_energy_eV": 0.29, "mean_phonon_energy_meV": 31, "huang_rhys_factor": 9.2, "classical_barrier_to_nonradiative_capture_eV": 0.19, "emission_peak_if_radiative_eV": 0.46, "emission_width_at_300_K_eV": 0.3}}, "structure": {"cell": {"a": 6.443, "b": 12.456, "c": 6.173}, "sites": [["Sr", "8j", 0.1912, 0.3594, 0], ["Zn", "4a", 0, 0, 0.25], ["P", "8j", 0.2089, 0.1109, 0]], "relaxed_in": "r²SCAN+rVV10", "starting_structure": "a calculated one from the Open Quantum Materials Database"}, "ground_state": {"method": "r²SCAN+rVV10", "program": "our DFT code", "energy_above_hull_meV_per_atom": 0, "magnetic_order": "none"}, "notes_on_the_results": {"notes": ["Aligned by the mean electrostatic potential, HSE06's valence-band top lies 0.27 eV below r²SCAN+rVV10's, and its conduction-band bottom 0.14 eV above r²SCAN+rVV10's, whose gap is 0.99 eV with the supercell's settings. Unless it is said below, a deep level stays put while those edges move, so its depth changes by that edge's shift.", "At a charge of +2, with two unpaired electrons and 86% of the atoms' spin on one Cr, it has 4 P at 2.32 Å, where Zn had 4 P at 2.47 Å. At a charge of +1, with three unpaired electrons and 90% of the atoms' spin on one Cr, it has 4 P at 2.39 to 2.42 Å, where Zn had 4 P at 2.47 Å. At a charge of 0, with four unpaired electrons and 92% of the atoms' spin on one Cr, it has 4 P at 2.47 to 2.50 Å, where Zn had 4 P at 2.47 Å. At a charge of −1, with five unpaired electrons and 93% of the atoms' spin on one Cr, it has 4 P at 2.56 Å, 2 Zn at 3.00 Å and 4 Sr at 3.06 Å, where Zn had 4 P at 2.47 Å, 4 Sr at 3.07 Å and 2 Zn at 3.09 Å.", "At a charge of +1 the defect can capture an electron from the conduction-band bottom, which frees 0.75 eV. The atoms then move, by 1.8 amu^½ Å in mass-weighted distance, and give 0.29 eV to phonons, so the emission peaks at 0.46 eV. Of that relaxation, 0.13 eV is the correction for the cell's size, mostly for the ions' polarisation beyond it. The motion and its forces are only those within the cell. By the forces that set off that motion, the phonons' mean energy is 31 meV, and so the Huang–Rhys factor is 9.2. That makes the band 0.22 eV wide at half its height in the cold, and 0.30 eV at 300 K. The two states' parabolas cross 0.19 eV up, which is the classical barrier to capture without light. Any error in HSE06's gap passes into these energies. Stiff modes rule the phonons' mean energy, so the Huang–Rhys factor is a lower bound. This isn't the light of a transition within Cr's own d or f shells, which wasn't calculated. In our tests in GaN, this method's emission peaks were 0.15 to 0.9 eV too low.", "Where Cr has a partly filled d or f shell, its levels are less sure, since r²SCAN misplaces such a shell. At a charge of +4 a state with two unpaired electrons lay lowest in PBEsol, but had some of its charge in a band. So the one that was kept, with no unpaired electrons, may be an excited state, and that charge more stable than it seems.", "With the Fermi level at the valence-band top, the formation energy is 0.88 eV at a charge of +4 and 6.03 eV at −2. By these runs those charges are never stable, and in a larger cell the defect may not keep them.", "With the Fermi level less than 0.28 eV above the valence-band top its energy is below zero, so it would form until it had pushed the Fermi level back.", "The remaining notes are on the crystal's structure and ground state.", "At its size, the gap in r²SCAN+rVV10 is typically 20 to 40% too narrow, by our tests, and can be under half the real one."]}, "run_times": {"this_property": ["Our DFT code, r²SCAN single point, 2 runs (10 atoms): 10 s (36 k-points) and 14 s (147 k-points) on 4 vCPUs (AMD EPYC).", "Our DFT code, r²SCAN single point with band energies, 2 runs (10 atoms, 36 k-points): 8 s (bands at 8 k-points) and 21 s (bands at 63 k-points) on 4 vCPUs (AMD EPYC).", "Our DFT code, HSE06 single point with band energies (10 atoms, 75 k-points, bands at 1 k-point): 2.1 min on 16 vCPUs (Intel Xeon).", "Our DFT code, r²SCAN single point with band energies (10 atoms, 75 k-points, bands at 4 k-points): 10 s on 4 vCPUs (Intel Xeon).", "Our DFT code, r²SCAN DFPT Γ-point phonons, permittivity and Born charges with their ground state (10 atoms, 96 k-points, further k-points of its own for the field's response): 40 s on 16 vCPUs (Intel Xeon).", "pydefect, finite-size charge corrections, 35 runs: 1 to 2 s each on 4 vCPUs, summing to 50 s.", "Its runs, timed or not, include those on the perfect crystal, and any on an element, but not those behind its hull of competing phases."]}}